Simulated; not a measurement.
{"material": "amorphous Ti₀.₈La₀.₂O₁.₉ on GaN", "family": "amorphous insulators on GaN and silicon carbide", "design": {"channel": "GaN", "host": "Ti", "guest": "La", "share": 0.2, "nitrogen": 0}, "what": "one cell of amorphous Ti₀.₈La₀.₂O₁.₉", "formula": "La8Ti32O76", "method": "Quenched from the melt with the learned potential PET-MAD, which also gave the vibrations, and relaxed with its cell in r²SCAN (our DFT code). The gap with vibrations is from one snapshot, so its difference from the gap at rest is noisy. A gap is at Γ. It passes over one filled level for every 20 anions, and up to as many empty ones that are spread over fewer than ten atoms. The number of empty levels that are passed over is 0 in r²SCAN, 0 in HSE06, and in dielectric-dependent PBE0 0 at rest and 1 in the snapshot. So those four gaps may not all end on the same level. With no empty level passed over in each, and the same filled ones, the gaps would be 3.45, 4.67, 5.03 and 4.82 eV. Our DFT code is version 0.2.0, and VASP is version 6.6.1, in our patched build r10. PET-MAD gives forces in two ways, as the gradient of its energy and by a quicker direct prediction, which needn't agree with it. This cell was quenched with the gradient, and the glasses in the method's own check against measurements with the direct forces. The optical permittivity is from r²SCAN in VASP.", "check_against_measurements": {"summary": "Barriers for holes were compared with 18 photoemission values from three groups, mostly of simple oxides on GaN. A change of insulator within one group's values was 0.63 eV off, against 1.03 eV for predicting no change, but among the metal oxides alone it was hardly better than predicting no change. Barriers for electrons failed the same check (1.6 eV off, no better than no change), and oxynitrides, the interface's own dipole and the other properties are unchecked.", "properties": {"barrier for holes": {"bar": "missed, with an error in a change of 0.63 eV, where 0.5 was allowed and predicting no change gives 1.03", "least_change_taken_as_resolved": "0.65 eV"}}, "failed": {"barrier for electrons": "an error in a change of 1.63 eV, against a bar of 0.50 and 1.60 for predicting no change"}}, "known_limit": "Against 12 measured cases on GaN and SiC, ten of this method's conduction edges were within about 0.8 eV, as often high as low. MgO's was about 3 eV too low, and that of an oxide of Al and Ti 1.5 eV too high. So a change in the barrier for electrons between insulators was no better than predicting none.", "caveats": ["By our own rule, a cell is partly crystallised if its cations' strongest Bragg peak is over half a perfect crystal's. Glassy ones have 0.15 to 0.4 of it, and some lie between.", "The hybrid's gaps of these glasses can miss those of real films by about 2 eV either way. Silica's is 9.9 eV against a measured 8.9 (Afanas'ev and Stesmans, 2000), and MgO's barriers on GaN are 2.3 eV for holes and 0.1 for electrons, against a measured 1.2 and 2.8 (Supardan and colleagues, 2019)."], "quench_ps": 14.1, "partly_crystallised": false, "density_g_cm3": 4.171, "optical_permittivity_zz": 4.784, "gap_ev": {"r2scan": 3.452, "hse06": 4.667, "dielectric_dependent_pbe0": 5.033, "dielectric_dependent_pbe0_with_vibrations": 4.943}, "cations": {"La": {"anions_around": 8.5, "median_bond_angstrom": 2.532}, "Ti": {"anions_around": 5.375, "median_bond_angstrom": 1.925}}, "largest_force_left_ev_angstrom": 0.049, "structure_from_learned_potential": {"lattice_angstrom": [[11.626, 0.0, 0.0], [0.0, 11.626, 0.0], [0.0, 0.0, 11.626]], "sites_fractional": [["La", 0.6776, 0.5908, 0.6197], ["O", 0.2354, 0.778, 0.0624], ["O", 0.4705, 0.8092, 0.0332], ["O", 0.6789, 0.0618, 0.7445], ["O", 0.8524, 0.829, 0.8147], ["O", 0.457, 0.1372, 0.6658], ["Ti", 0.9013, 0.8058, 0.6293], ["La", 0.8259, 0.6401, 0.9309], ["O", 0.0418, 0.864, 0.6812], ["Ti", 0.1083, 0.6714, 0.9955], ["O", 0.6636, 0.7045, 0.8102], ["O", 0.711, 0.2665, 0.8459], ["Ti", 0.33, 0.3155, 0.9107], ["Ti", 0.8889, 0.8561, 0.1614], ["O", 0.4654, 0.2894, 0.8169], ["O", 0.1967, 0.265, 0.3172], ["O", 0.8071, 0.9564, 0.269], ["Ti", 0.4014, 0.5569, 0.7827], ["O", 0.1243, 0.7126, 0.8517], ["O", 0.548, 0.8989, 0.7156], ["Ti", 0.0498, 0.8172, 0.383], ["La", 0.3291, 0.3523, 0.1876], ["O", 0.6797, 0.3259, 0.343], ["O", 0.5585, 0.7306, 0.5417], ["La", 0.5752, 0.145, 0.9373], ["Ti", 0.2513, 0.6829, 0.1964], ["O", 0.0083, 0.5416, 0.973], ["O", 0.1356, 0.0838, 0.6959], ["O", 0.9124, 0.0383, 0.6837], ["O", 0.4248, 0.9982, 0.881], ["O", 0.1529, 0.9036, 0.4848], ["O", 0.3288, 0.3344, 0.6083], ["O", 0.983, 0.7611, 0.0354], ["O", 0.3533, 0.9367, 0.3214], ["Ti", 0.452, 0.8103, 0.6257], ["Ti", 0.6105, 0.8697, 0.0679], ["O", 0.3863, 0.3555, 0.3908], ["O", 0.9554, 0.2494, 0.7717], ["O", 0.4136, 0.1728, 0.2491], ["Ti", 0.9273, 0.0538, 0.3219], ["Ti", 0.0602, 0.4108, 0.0506], ["O", 0.6994, 0.2716, 0.0798], ["Ti", 0.7204, 0.2267, 0.482], ["O", 0.0651, 0.1205, 0.9414], ["O", 0.9544, 0.5149, 0.4034], ["O", 0.3664, 0.4778, 0.9114], ["Ti", 0.1748, 0.4209, 0.6425], ["La", 0.1927, 0.7293, 0.646], ["O", 0.1549, 0.7301, 0.3089], ["O", 0.2717, 0.167, 0.8477], ["La", 0.6903, 0.8718, 0.4242], ["Ti", 0.8195, 0.1363, 0.7589], ["Ti", 0.9416, 0.1353, 0.0354], ["Ti", 0.3175, 0.9522, 0.4716], ["O", 0.8152, 0.4605, 0.8228], ["Ti", 0.5379, 0.396, 0.3904], ["O", 0.9208, 0.7394, 0.2771], ["O", 0.3503, 0.7603, 0.4942], ["Ti", 0.4698, 0.3142, 0.6632], ["Ti", 0.8722, 0.3758, 0.7036], ["Ti", 0.4667, 0.6855, 0.3947], ["O", 0.7659, 0.671, 0.4457], ["Ti", 0.0363, 0.0108, 0.5713], ["O", 0.959, 0.1527, 0.2047], ["O", 0.509, 0.4791, 0.6974], ["O", 0.9319, 0.3087, 0.0113], ["O", 0.1359, 0.3174, 0.5233], ["O", 0.8394, 0.1784, 0.3959], ["O", 0.7242, 0.4788, 0.0304], ["O", 0.8845, 0.652, 0.6725], ["O", 0.0243, 0.9305, 0.2739], ["O", 0.8249, 0.4574, 0.5736], ["O", 0.9325, 0.9746, 0.0659], ["O", 0.1876, 0.5691, 0.1123], ["O", 0.6581, 0.0852, 0.5013], ["O", 0.1313, 0.5526, 0.552], ["Ti", 0.339, 0.8938, 0.9896], ["O", 0.3724, 0.6266, 0.2755], ["O", 0.9213, 0.9149, 0.4876], ["Ti", 0.7805, 0.3498, 0.9571], ["Ti", 0.6776, 0.3984, 0.1805], ["O", 0.6541, 0.9273, 0.9326], ["O", 0.7709, 0.5137, 0.2407], ["O", 0.2717, 0.5369, 0.7057], ["O", 0.4867, 0.9451, 0.5128], ["O", 0.7449, 0.844, 0.6239], ["O", 0.4144, 0.2611, 0.0254], ["O", 0.2958, 0.105, 0.4834], ["O", 0.011, 0.4486, 0.6783], ["O", 0.5557, 0.7751, 0.3137], ["O", 0.042, 0.4126, 0.1967], ["O", 0.3984, 0.7145, 0.7438], ["O", 0.033, 0.1043, 0.4489], ["O", 0.1718, 0.3434, 0.7857], ["Ti", 0.8486, 0.6081, 0.3337], ["Ti", 0.31, 0.0253, 0.7796], ["O", 0.7525, 0.7912, 0.1016], ["O", 0.576, 0.3154, 0.5353], ["O", 0.3171, 0.9199, 0.6501], ["O", 0.5305, 0.4229, 0.2181], ["Ti", 0.4189, 0.0316, 0.2123], ["O", 0.7901, 0.2454, 0.6273], ["Ti", 0.1113, 0.1978, 0.8026], ["Ti", 0.9693, 0.5599, 0.5591], ["Ti", 0.564, 0.0389, 0.6267], ["La", 0.0208, 0.9162, 0.8798], ["O", 0.1982, 0.3395, 0.0209], ["O", 0.2277, 0.9233, 0.869], ["O", 0.0024, 0.7199, 0.5127], ["O", 0.5448, 0.5423, 0.4347], ["La", 0.0052, 0.3139, 0.3594], ["O", 0.3205, 0.0048, 0.0903], ["O", 0.566, 0.0006, 0.1425], ["Ti", 0.6938, 0.8535, 0.7867], ["Ti", 0.2702, 0.2572, 0.4528], ["O", 0.8384, 0.1048, 0.9195]]}, "structure_after_r2scan": {"lattice_angstrom": [[11.793, 0.055, 0.162], [0.055, 11.749, 0.013], [0.162, 0.013, 11.09]], "sites_fractional": [["La", 0.665, 0.5959, 0.6261], ["O", 0.215, 0.822, 0.0749], ["O", 0.4452, 0.8202, 0.0675], ["O", 0.6673, 0.073, 0.7512], ["O", 0.8495, 0.8258, 0.8247], ["O", 0.4447, 0.127, 0.6652], ["Ti", 0.9005, 0.7947, 0.6383], ["La", 0.842, 0.631, 0.9273], ["O", 0.0392, 0.855, 0.6839], ["Ti", 0.1175, 0.6856, 0.0111], ["O", 0.6668, 0.6974, 0.8259], ["O", 0.7293, 0.2986, 0.8], ["Ti", 0.3431, 0.3056, 0.9247], ["Ti", 0.8821, 0.8581, 0.1557], ["O", 0.4822, 0.2684, 0.8363], ["O", 0.2122, 0.2465, 0.2766], ["O", 0.8071, 0.962, 0.2718], ["Ti", 0.397, 0.5473, 0.7858], ["O", 0.1419, 0.7205, 0.86], ["O", 0.5532, 0.8966, 0.716], ["Ti", 0.0391, 0.8142, 0.3786], ["La", 0.3127, 0.4275, 0.1763], ["O", 0.6738, 0.3342, 0.3287], ["O", 0.5605, 0.739, 0.534], ["La", 0.5873, 0.1321, 0.9564], ["Ti", 0.2735, 0.7325, 0.2057], ["O", 0.0268, 0.5531, 0.9966], ["O", 0.1269, 0.0765, 0.6959], ["O", 0.905, 0.0259, 0.692], ["O", 0.4249, 0.0087, 0.8867], ["O", 0.1459, 0.8959, 0.4859], ["O", 0.3399, 0.3366, 0.6426], ["O", 0.9819, 0.7708, 0.038], ["O", 0.3412, 0.9027, 0.3107], ["Ti", 0.4502, 0.8105, 0.6313], ["Ti", 0.5955, 0.856, 0.0998], ["O", 0.3819, 0.3661, 0.3739], ["O", 0.9506, 0.2332, 0.7616], ["O", 0.4266, 0.1463, 0.3167], ["Ti", 0.9293, 0.0516, 0.3242], ["Ti", 0.0573, 0.4072, 0.0512], ["O", 0.6874, 0.2773, 0.0725], ["Ti", 0.7148, 0.2212, 0.4626], ["O", 0.054, 0.1221, 0.942], ["O", 0.9441, 0.5082, 0.3946], ["O", 0.3738, 0.4679, 0.9247], ["Ti", 0.1812, 0.41, 0.6279], ["La", 0.1914, 0.718, 0.642], ["O", 0.1596, 0.7326, 0.3146], ["O", 0.2656, 0.1782, 0.8411], ["La", 0.6947, 0.8688, 0.4219], ["Ti", 0.8111, 0.1363, 0.7506], ["Ti", 0.9316, 0.1396, 0.041], ["Ti", 0.3057, 0.9405, 0.4751], ["O", 0.8741, 0.4478, 0.8338], ["Ti", 0.5319, 0.4004, 0.3833], ["O", 0.9198, 0.7404, 0.2759], ["O", 0.3546, 0.7535, 0.4974], ["Ti", 0.4781, 0.3087, 0.6735], ["Ti", 0.8637, 0.3626, 0.6933], ["Ti", 0.4762, 0.6894, 0.3892], ["O", 0.7597, 0.6639, 0.4413], ["Ti", 0.034, 0.0032, 0.5765], ["O", 0.9766, 0.1478, 0.2014], ["O", 0.5133, 0.4714, 0.7067], ["O", 0.9291, 0.3116, 0.0303], ["O", 0.1823, 0.3115, 0.4967], ["O", 0.8372, 0.185, 0.3715], ["O", 0.7223, 0.4749, 0.0055], ["O", 0.8911, 0.6423, 0.6891], ["O", 0.0197, 0.927, 0.262], ["O", 0.8056, 0.4658, 0.5865], ["O", 0.9065, 0.9821, 0.0509], ["O", 0.2273, 0.6118, 0.1111], ["O", 0.6593, 0.078, 0.493], ["O", 0.1196, 0.5491, 0.5633], ["Ti", 0.3313, 0.9195, 0.0036], ["O", 0.3786, 0.6357, 0.2752], ["O", 0.9221, 0.9108, 0.4851], ["Ti", 0.7877, 0.3438, 0.9427], ["Ti", 0.6723, 0.4086, 0.166], ["O", 0.6387, 0.9133, 0.9509], ["O", 0.7739, 0.5224, 0.2167], ["O", 0.2716, 0.5328, 0.7035], ["O", 0.4812, 0.9456, 0.5077], ["O", 0.7467, 0.8293, 0.6291], ["O", 0.4028, 0.2685, 0.0585], ["O", 0.2744, 0.0855, 0.4803], ["O", 0.9997, 0.3939, 0.6009], ["O", 0.5645, 0.7786, 0.291], ["O", 0.0828, 0.424, 0.2044], ["O", 0.4114, 0.7033, 0.7487], ["O", 0.0254, 0.1045, 0.4525], ["O", 0.1395, 0.3475, 0.7701], ["Ti", 0.8455, 0.6069, 0.3228], ["Ti", 0.3169, 0.0398, 0.7777], ["O", 0.7479, 0.7899, 0.1139], ["O", 0.569, 0.3062, 0.5263], ["O", 0.3152, 0.9121, 0.6545], ["O", 0.5284, 0.4422, 0.208], ["Ti", 0.4206, 0.0212, 0.2351], ["O", 0.7962, 0.2325, 0.6019], ["Ti", 0.1017, 0.1989, 0.7978], ["Ti", 0.9597, 0.549, 0.5556], ["Ti", 0.5583, 0.0361, 0.6222], ["La", 0.0286, 0.9181, 0.8833], ["O", 0.1953, 0.3538, 0.0066], ["O", 0.2297, 0.9454, 0.8767], ["O", 0.9916, 0.7114, 0.5085], ["O", 0.5391, 0.5449, 0.4369], ["La", 0.0247, 0.3084, 0.3695], ["O", 0.3295, 0.0361, 0.1062], ["O", 0.5683, 0.9967, 0.1646], ["Ti", 0.6927, 0.8437, 0.8016], ["Ti", 0.2963, 0.2289, 0.3987], ["O", 0.8088, 0.1444, 0.9287]]}, "run_times": ["r²SCAN and HSE06 on the channel's crystal in our DFT code (4 atoms): 11 s on 16 vCPUs (Intel Xeon).", "melt and quench of the insulator on the channel with PET-MAD, 10 runs (293 atoms): 932 to 1,775 s each on 16 vCPUs (AMD EPYC).", "r²SCAN relaxation of the stack in our DFT code, 10 runs (383 atoms): 616 to 1,020 s each on 16 vCPUs (AMD EPYC, Intel Xeon).", "melt, quench and vibrations of the glass with PET-MAD, on its energy's gradient, 6 runs (116 atoms): 4,289 to 5,906 s each on 4 vCPUs (AMD EPYC).", "r²SCAN relaxation of the glass in our DFT code, 6 runs (116 atoms): 348 to 1,208 s each on 16 vCPUs (AMD EPYC, Intel Xeon).", "levels of the glass in our DFT code, once with HSE06 and twice with dielectric-dependent PBE0, 6 runs (116 atoms): 371 to 544 s each on 16 vCPUs (AMD EPYC)."]}